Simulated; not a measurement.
{"formula": "AuIn2", "space_group": "Fm-3m", "property": "relaxed structure and ground state", "method": {"name": "SCAN", "program": "VASP 6.6.1", "in_general": "The crystal is relaxed with density functional theory in VASP, a plane-wave PAW code, using SCAN, a meta-GGA functional, with spin. DFT starts from a learned potential's guess (PET-MAD or PET-OMat) where that lies near the starting structure, and from the starting structure too where the guess goes far. A few collinear magnetic orders are tried wherever a moment survives, and the relaxation keeps the starting symmetry unless such an order lowers it. All this is at 0 K, for perfectly ordered crystals, without zero-point energy, spin–orbit coupling, a Hubbard U or long-range dispersion forces. VASP gives the energies, forces and stresses, and our own optimiser moves the atoms and the cell, with the stress corrected for the finite cutoff."}, "values": {"volume_Å3_per_atom": 22.75, "density_g_per_cm3": 10.38, "formation_energy_eV_per_atom": -0.399, "band_gap_eV": 0.0, "magnetic_order": "none"}, "structure": {"cell": {"a": 6.487}, "sites": [["Au", "4a", 0, 0, 0], ["In", "8c", 0.25, 0.25, 0.25]], "relaxed_in": "SCAN", "starting_structure": "a measured one from the Crystallography Open Database", "before_relaxation": {"space_group": "Fm-3m", "cell": {"a": 6.502}, "sites": [["Au", "4a", 0, 0, 0], ["In", "8c", 0.25, 0.25, 0.25]]}}, "measured": ["Measured at an unlisted temperature: a = 6.502 Å (Wyckoff, Crystal Structures, volume 1, 1963; COD 9009001). The relaxed volume is 0.7% smaller."], "notes_on_the_results": {"notes": ["Relaxed AuIn₂: space group Fm-3m, 3 atoms in the primitive cell, 22.75 Å³ per atom, 10.38 g/cm³", "Neighbours: Au has 8 In at 2.81 Å [cube]. In has 4 Au at 2.81 Å and 6 In at 3.24 Å.", "Formation energy: −0.399 eV per atom, from fcc Au (space group Fm-3m) and tetragonal In (space group I4/mmm).", "Magnetism: no moments. No lower state came from starting with parallel spins.", "Band gap (SCAN): none, so it is a metal. The density of states at the Fermi level, averaged over about 0.1 eV, is 0.30 per eV per atom."]}, "run_times": {"this_calculation": ["VASP, SCAN single point, 3 runs (3 atoms, light settings): from 34 s (7×7×7 k-mesh) to 68 s (7×7×7 k-mesh, spin-polarised) on 4 vCPUs (AMD EPYC), summing to 2.3 min.", "The learned potential PET-OMat, finite-difference Hessian to precondition DFT's relaxation, 2 runs (3 atoms): 7 to 12 s each on 4 vCPUs (Intel Xeon).", "VASP, SCAN relaxation, 2 runs (3 atoms): 2.1 min (7×7×7 k-mesh, 4 steps) and 3.7 min (12×12×12 k-mesh, 3 steps) on 4 vCPUs (AMD EPYC).", "VASP, SCAN single point with band energies (3 atoms, 9×9×9 k-mesh, bands at 72 k-points): 2.4 min on 4 vCPUs (AMD EPYC).", "Together these used 43 vCPU-minutes."]}}